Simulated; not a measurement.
{"title": "the dangling bond of (*Si)₂(*SiH)Si• taking F from PF₅, on Si(100)-(2×1), with one H on each dimer atom", "sort": "a dangling bond's halogenation", "process": "chemical etching, by neutral molecules or atoms in a vacuum, with no ions, light or solvent", "equation": "(*Si)₂(*SiH)Si• + PF₅(g) → (*Si)₂(*SiH)SiF + PF₄(g)", "notation": "A star marks an atom that is bound to the rest of the solid, a dot a dangling bond, and (g) one molecule or atom in the gas.", "surface": "Si(100)-(2×1), with one H on each dimer atom. On the reacting Si atom, H was taken off, which leaves a dangling bond.", "molecules": ["PF₅, phosphorus pentafluoride"], "series": [{"series": "A dangling bond takes a halogen from a molecule (the surface: Si(100)-(2×1), with one H on each dimer atom; the site: 1; the atom's end groups: none; the atom's bonds to the solid: 3)", "what_changes": "the etchant", "here": "PF₅"}, {"series": "A dangling bond takes a halogen from a molecule (the etchant: PF₅; the atom's end groups: none; the atom's bonds to the solid: 3)", "what_changes": "the surface and its site", "here": "Si(100)-(2×1), with one H on each dimer atom; site 1; (*Si)₂(*SiH)Si"}], "method": {"slab": "The slab was cut from the bulk crystal, with 7 atomic layers and an H-capped back. The lowest 2 layers and their H are held. For this record DFT relaxed all but the 32 held atoms of the slab's 79 (Si₅₆H₂₃), in a periodic cell of 10.87 by 10.87 Å at 90° (1.18 nm²) that is 27.5 Å high. The cell's sides and the held atoms' places were set beforehand, with our DFT code, another plane-wave PAW code.", "dft": "Plane-wave PAW DFT in VASP 6.6.1, with a cutoff of 500 eV, a 2×2 mesh of k-points shifted from Γ by 0.5 and 0.5 of a step, Gaussian smearing of 0.01 eV and a dipole correction. Each gas is one molecule in a box, at the same cutoff. The PAW datasets are VASP's F_GW_new, H_GW, P_h and Si, whose projectors are applied in real space on slabs. Structures were converged on r²SCAN+rVV10's own forces, to 0.03 eV/Å unless a doubt says otherwise, by our optimiser, in which a learned potential only chooses the next point. Each energy is then a single point from a fresh start, with its total moment held at a whole number. Where a closed shell on a slab had orbitals that polarise easily, or a narrow gap, a start with opposed moments was tried too, and a triplet if that won, if the gap was narrow or, in r²SCAN+rVV10, if one atom had filled and empty levels close together. A molecule with a small gap was tried at other total moments. Other methods began from r²SCAN+rVV10's moments, and on a slab kept an open shell's total. The lowest state is given, and that search can miss a lower one. The values in HSE06-D3(BJ), rev-vdW-DF2 and RPBE are such single points on r²SCAN+rVV10's structures, and not those methods' own minima or saddles. RPBE has no dispersion term, so can put a state that dispersion binds, as it does a large adsorbed molecule, far too high. Short launches in RPBE start each run, seed its spins, and print the charges of r²SCAN+rVV10's orbitals, which they then hold still. Their energies and forces, of which VASP can warn, aren't used. HSE06's exact exchange is on VASP's coarser grid (PRECFOCK = Fast), which by an estimate puts about 1% of such cases off by 0.02 to 0.05 eV, or over 10% of a small value.", "search": "Paths were searched with the potential PET-MAD (PET-MAD-S 1.6, learned from r²SCAN without spin), with D3(BJ) added. From 1 choice of reacting atoms it relaxed 112 poses with the bonds half made, tried to climb from 16 of them to saddles, and drove the bonds from 10 other starts, and found 11 paths, repeats included. 5 of the lowest paths were then tried in DFT. The record gives one that runs downhill from the gas if there is one, and otherwise the lowest, preferring those without side reactions. Each saddle has a negative curvature in DFT, and was followed down on both sides. A lower path, or another reaction altogether, may exist. Any barrier between the gas and the path's start wasn't searched for in DFT. Beside those counts, a second search from 40 new starts, with another learned potential, offered DFT two further paths. The path that is given came from it. The lowest product was also sought by a second search, from new starts.", "clusters": "A value “on a cluster” is the slab's in HSE06-D3(BJ), plus the named method's less HSE06-D3(BJ)'s on H15F5PSi9, which is cut from each structure around the reacting atoms, with H on its 12 cut bonds. A gas is its own cluster. Those runs are PySCF's, all-electron and scalar-relativistic (X2C), with density fitting and no counterpoise correction. The functionals are in x2c-TZVPPall with added diffuse functions, and the VV10 and rVV10 terms are evaluated on densities that were converged without them. Whatever the cluster leaves out, such as most of a molecule's binding by dispersion, stays the hybrid's. As a test of the cut, the change from r²SCAN+rVV10 to HSE06-D3(BJ) in the barrier differs by 0.03 eV between cluster and slab, or 7% of that value. In six steps of deposition, ωB97M-V's values on a cluster lay a mean 0.07 eV (6%) from its values on the whole slab in our DFT code, mostly binding more, and 0.19 eV (25%) for one adsorption.", "zero_point_terms": "They are harmonic, from the vibrations of 11 atoms at and around the reacting bonds, with all the others held. DFT's are from central differences of 0.03 Å, which soften the turning of an X–H, so that a free H₂'s or HF's reads up to about 200i cm⁻¹. "}, "known_errors": ["For five abstractions of H from silanes and germane by H or Br atoms in the gas, whose measured activation energies are 0.03 to 0.22 eV, r²SCAN+rVV10 and HSE06-D3(BJ) gave no barrier, and CCSD(T) on r²SCAN+rVV10's paths was 67% too low, so all missed our mark. These checks, and any counts of repeated searches, are from calculations in our DFT code, another code. The quickest 26 of 28 steps that were searched afresh in both codes had the same sort of outcome, though in one a search found only a part of the path. Their r²SCAN+rVV10 barriers and other energies differed by a mean 0.018 eV (under 2%), and by at most 0.05 eV but for two reaction energies (0.13 and 0.28 eV), whose searches probably found different products. The other 2 weren't compared.", "In a random 44 steps with a whole barrier, a harder search from another seed moved that by a mean 0.04 eV (3%), and lowered no highest saddle by over 0.05 eV, but in two it found only a barrier 0.3 or 0.5 eV (5 or 48%) higher. Of eight with a partial or stray path, it lowered one by 1.05 eV (75% of those barriers' mean). Of 11 with no barrier, it gave a saddle in one. ", "Energies are electronic ones, extrapolated to no smearing, with no zero-point, thermal or entropy terms and no spin–orbit coupling. They hold for this slab and coverage, and the slab's size wasn't varied for this case."], "doubts": ["Semilocal DFT spreads an unpaired electron too widely, which usually lowers a radical's barriers, and can remove them.", "This is the flat monohydride, whereas a wafer that was last cleaned in HF is rougher and richer in H.", "Some of these results are doubtful; see the notes after them."], "reacting_bonds": {"mechanism_searched": "The reacting Si atom takes F from the molecule, whose rest leaves as a radical.", "site_and_mechanism": "directly", "bonds_to_form": ["Si49–F81"], "bonds_to_break": ["F81–P80"]}, "outcome": "One saddle was found on the path.", "values": [{"quantity": "barrier, with further reactions", "definition": "The energy of the saddle less that of the path's start. It isn't that of the equation as written, since other bonds have changed too (in the saddle, Si49–P80 formed).", "eV": {"r²SCAN+rVV10": 0.43, "HSE06-D3(BJ)": 0.51, "rev-vdW-DF2": 0.26, "RPBE": 0.39, "ωB97M-V on a cluster": 0.42}, "agreement": "The slab's 3 methods with dispersion span 0.25 eV, or 58% of r²SCAN+rVV10's value.", "zero_point_term_to_add_eV": {"r²SCAN+rVV10": -0.05}}, {"quantity": "saddle's energy from the gas, with further reactions", "definition": "The energy of the saddle less that of the reactants apart. It's negative where the saddle lies below the gas's level. It isn't that of the equation as written, since other bonds have changed too (in the saddle, Si49–P80 formed).", "eV": {"r²SCAN+rVV10": 0.04, "HSE06-D3(BJ)": 0.26, "rev-vdW-DF2": -0.2, "RPBE": 0.62, "ωB97M-V on a cluster": 0.24}, "agreement": "The slab's 3 methods with dispersion disagree on the sign, and span 0.46 eV. RPBE, without dispersion, has the same sign as r²SCAN+rVV10.", "zero_point_term_to_add_eV": {"r²SCAN+rVV10": -0.06}}, {"quantity": "reverse barrier, with further reactions", "definition": "The energy of the saddle less that of the path's end. It isn't that of the equation as written, since other bonds have changed too (in the saddle, Si49–P80 formed; in the path's end, Si49–P80 formed).", "eV": {"r²SCAN+rVV10": 0.65, "HSE06-D3(BJ)": 0.78, "rev-vdW-DF2": 0.59, "RPBE": 0.6, "ωB97M-V on a cluster": 0.85}, "agreement": "The slab's 3 methods with dispersion span 0.19 eV, or 29% of r²SCAN+rVV10's value.", "zero_point_term_to_add_eV": {"r²SCAN+rVV10": -0.02}}, {"quantity": "largest rise, with further reactions", "definition": "Each method's own largest rise from one state to a later one, between the reactants and the products, among the states that it calculated. In r²SCAN+rVV10 it's from the path's start to the saddle. It isn't that of the equation as written, since other bonds have changed too (in the saddle, Si49–P80 formed).", "eV": {"r²SCAN+rVV10": 0.43, "HSE06-D3(BJ)": 0.51, "rev-vdW-DF2": 0.41, "RPBE": 0.62, "ωB97M-V on a cluster": 0.42}, "agreement": "The slab's 3 methods with dispersion span 0.10 eV, or 23% of r²SCAN+rVV10's value.", "zero_point_term_to_add_eV": {"r²SCAN+rVV10": -0.05}}, {"quantity": "adsorption energy", "definition": "The energy of the path's start less that of the reactants apart. It's negative where the gas binds, before any of its bonds parts. In that state it already has a chemical bond to the surface (Si49–P80 at 2.70 Å). Only places near the reacting sites were searched.", "eV": {"r²SCAN+rVV10": -0.38, "HSE06-D3(BJ)": -0.25, "rev-vdW-DF2": -0.46, "RPBE": 0.23, "ωB97M-V on a cluster": -0.18}, "agreement": "The slab's 3 methods with dispersion agree on the sign, and span 0.21 eV, or 55% of r²SCAN+rVV10's value. RPBE, without dispersion, has the opposite sign to r²SCAN+rVV10.", "zero_point_term_to_add_eV": {"r²SCAN+rVV10": -0.01}}, {"quantity": "reaction energy", "definition": "The energy of the products apart less that of the reactants apart. It's negative where the step releases energy. The surface after was relaxed from this path's end, and may not be in its lowest form.", "eV": {"r²SCAN+rVV10": -0.23, "HSE06-D3(BJ)": -0.18, "rev-vdW-DF2": -0.38, "RPBE": -0.47, "ωB97M-V on a cluster": -0.24}, "agreement": "The slab's 3 methods with dispersion agree on the sign, and span 0.20 eV, or 87% of r²SCAN+rVV10's value. RPBE, without dispersion, has the same sign as r²SCAN+rVV10.", "zero_point_term_to_add_eV": {"r²SCAN+rVV10": -0.06}}, {"quantity": "reaction energy before anything leaves, with further reactions", "definition": "The energy of the path's end less that of the reactants apart. It isn't that of the equation as written, since other bonds have changed too (in the path's end, Si49–P80 formed).", "eV": {"r²SCAN+rVV10": -0.6, "HSE06-D3(BJ)": -0.52, "rev-vdW-DF2": -0.79, "RPBE": 0.03, "ωB97M-V on a cluster": -0.61}, "agreement": "The slab's 3 methods with dispersion agree on the sign, and span 0.27 eV, or 45% of r²SCAN+rVV10's value.", "zero_point_term_to_add_eV": {"r²SCAN+rVV10": -0.04}}, {"quantity": "desorption energy of what leaves, with further reactions", "definition": "The energy of the products apart less that of the path's end. It includes the surface's relaxation afterwards, and no barrier to it was searched for. It isn't that of the equation as written, since other bonds have changed too (in the path's end, Si49–P80 formed).", "eV": {"r²SCAN+rVV10": 0.37, "HSE06-D3(BJ)": 0.35, "rev-vdW-DF2": 0.41, "RPBE": -0.49, "ωB97M-V on a cluster": 0.37}, "agreement": "The slab's 3 methods with dispersion agree on the sign, and span 0.06 eV, or 16% of r²SCAN+rVV10's value. RPBE, without dispersion, has the opposite sign to r²SCAN+rVV10.", "zero_point_term_to_add_eV": {"r²SCAN+rVV10": -0.02}}], "notes": ["A separate search over sites and conformers found no product of this equation alone that lies more than 0.05 eV below this path's.", "No rate is given, since the barrier or the vibrations that were calculated don't support one."], "states": {"about": "All of these are r²SCAN+rVV10's, unless a key names another method. An atom's number is its place in the cell, and a bonded neighbour is any atom within about 1.3 times the sum of the covalent radii, which at a saddle can be a mere contact. Energies count from the surface before the step, with any arriving gas far away. An imaginary wavenumber is from DFT's curvature along a direction that the optimiser's model gave, so its size is roughly a lower limit. Stiff vibrations are the harmonic ones above 1300 cm⁻¹, of the atoms around the reacting bonds alone. An atom's moment is that within its Voronoi cell. A slab's gap and edges are those of the whole thin slab at its k-points, surface states and underside included, so they aren't the material's own. Those points omit Γ, so they can overstate even the slab's gap, and serve only to compare states. Where a molecule has no bound empty level, its LUMO is a state of its box. The dipole is the whole cell's, and is positive where its positive end is on top. Bader's charges are left out where their basins were doubtful, and on a slab with covalent bonds between like atoms, where their signs can mislead. Hirshfeld's are on another scale, and are usually several times smaller. ", "in_order": [{"state": "the surface before the step", "is": "a minimum", "stiff_vibrations_per_cm": [2159], "bonded_neighbours_Å": {"Si49": "Si48 2.34, Si41 2.34, Si52 2.40"}, "hirshfeld_charges_e": {"Si49": 0.01}, "moments_muB": {"cell": 1.0, "Si49": 0.67}, "gap_eV": {"r²SCAN+rVV10": 1.12, "HSE06-D3(BJ)": 1.47}, "band_edges_from_the_vacuum_eV": {"r²SCAN+rVV10": {"highest_filled": -5.1, "lowest_empty": -3.97}, "HSE06-D3(BJ)": {"highest_filled": -5.29, "lowest_empty": -3.82}}, "dipole_e_Å": 0.03}, {"state": "the arriving gas", "is": "a molecule of PF₅", "lengths_Å": {"F81–P80": 1.54}, "bonded_neighbours_Å": {"P80": "F81 1.54, F84 1.54, F83 1.54, F85 1.58, F82 1.58", "F81": "P80 1.54"}, "hirshfeld_charges_e": {"P80": 0.65, "F81": -0.1}, "homo_lumo_gap_eV": {"r²SCAN+rVV10": 9.72, "HSE06-D3(BJ)": 10.9}}, {"state": "the path's start", "is": "a minimum", "energy_eV": -0.38, "lengths_Å": {"Si49–F81": 2.93, "F81–P80": 1.6}, "stiff_vibrations_per_cm": [2181], "bonded_neighbours_Å": {"Si49": "Si41 2.33, Si48 2.33, Si52 2.40, P80 2.70", "P80": "F84 1.55, F85 1.60, F81 1.60, F83 1.60, F82 1.60, Si49 2.70", "F81": "P80 1.60"}, "hirshfeld_charges_e": {"Si49": 0.05, "P80": 0.51, "F81": -0.15}, "moments_muB": {"cell": 1.0, "Si49": 0.33, "P80": 0.17}, "gap_eV": {"r²SCAN+rVV10": 0.62, "HSE06-D3(BJ)": 0.99}, "dipole_e_Å": -0.39, "other_bonds_since_the_reactants": "Si49–P80 formed"}, {"state": "the saddle", "is": "a saddle", "energy_eV": 0.04, "lengths_Å": {"Si49–F81": 2.01, "F81–P80": 1.9}, "angles_deg": {"P80–F81–Si49": 73}, "imaginary_wavenumber_per_cm": 224, "stiff_vibrations_per_cm": [2177], "bonded_neighbours_Å": {"Si49": "F81 2.01, P80 2.32, Si48 2.34, Si52 2.40, Si41 2.48", "P80": "F84 1.56, F83 1.58, F85 1.62, F82 1.63, F81 1.90, Si49 2.32", "F81": "P80 1.90, Si49 2.01"}, "hirshfeld_charges_e": {"Si49": 0.09, "P80": 0.45, "F81": -0.15}, "moments_muB": {"cell": 1.0, "Si41": 0.22, "P80": 0.16, "Si49": 0.13, "F81": 0.11}, "gap_eV": {"r²SCAN+rVV10": 0.36, "HSE06-D3(BJ)": 0.74}, "dipole_e_Å": -0.45}, {"state": "the path's end", "is": "a minimum", "energy_eV": -0.6, "lengths_Å": {"Si49–F81": 1.65, "F81–P80": 2.81}, "stiff_vibrations_per_cm": [2169], "bonded_neighbours_Å": {"Si49": "F81 1.65, P80 2.29, Si48 2.37, Si52 2.39", "P80": "F84 1.55, F83 1.56, F85 1.63, F82 1.65, Si49 2.29", "F81": "Si49 1.65"}, "hirshfeld_charges_e": {"Si49": 0.17, "P80": 0.45, "F81": -0.18}, "moments_muB": {"cell": 1.0, "Si41": 0.45}, "gap_eV": {"r²SCAN+rVV10": 0.44, "HSE06-D3(BJ)": 0.78}, "dipole_e_Å": -0.35, "other_bonds_since_the_reactants": "Si49–P80 formed, and Si41–Si49 parted"}, {"state": "the surface after the step", "is": "a minimum", "lengths_Å": {"Si49–F81": 1.62}, "stiff_vibrations_per_cm": [2158], "bonded_neighbours_Å": {"Si49": "F81 1.62, Si41 2.35, Si48 2.35, Si52 2.41", "F81": "Si49 1.62"}, "hirshfeld_charges_e": {"Si49": 0.18, "F81": -0.2}, "gap_eV": {"r²SCAN+rVV10": 1.65, "HSE06-D3(BJ)": 2.08}, "band_edges_from_the_vacuum_eV": {"r²SCAN+rVV10": {"highest_filled": -5.44, "lowest_empty": -3.79}, "HSE06-D3(BJ)": {"highest_filled": -5.7, "lowest_empty": -3.62}}, "dipole_e_Å": -0.09}, {"state": "the leaving gas", "is": "a molecule of PF₄", "bonded_neighbours_Å": {"P80": "F83 1.55, F84 1.55, F82 1.61, F85 1.61"}, "hirshfeld_charges_e": {"P80": 0.54}, "moments_muB": {"molecule": 1.0, "P80": 0.6, "F82": 0.17, "F85": 0.17}, "homo_lumo_gap_eV": {"r²SCAN+rVV10": 2.86, "HSE06-D3(BJ)": 3.7}}]}, "structures": {"about": "Positions in Å of the reacting groups and the atoms that hold them, with the vacuum along +z. The minima and saddles are r²SCAN+rVV10's. The slab is periodic in its plane, so two bonded atoms may be printed a cell apart.", "the path's start": "Si41 4.18 6.77 13.69; Si48 1.41 3.99 13.69; Si49 3.26 4.91 14.77; Si52 4.94 3.22 14.93; P80 2.37 5.84 17.14; F81 2.33 4.28 17.47; F82 0.91 5.71 16.48; F83 2.49 7.30 16.49; F84 1.88 6.32 18.53; F85 3.93 5.87 17.47", "the saddle": "Si41 4.18 6.75 13.70; Si48 1.43 3.99 13.69; Si49 3.21 4.84 14.96; Si52 4.97 3.21 14.95; P80 2.60 6.12 16.79; F81 2.55 4.22 16.75; F82 1.08 6.08 16.19; F83 2.70 7.68 16.56; F84 2.04 6.11 18.24; F85 4.11 6.01 17.34", "the path's end": "Si41 4.19 6.76 13.68; Si48 1.44 3.99 13.72; Si49 3.09 4.41 15.37; Si52 5.08 3.15 14.97; P80 2.72 6.21 16.73; F81 2.59 3.41 16.58; F82 1.19 6.26 16.11; F83 2.86 7.75 16.48; F84 2.14 6.01 18.15; F85 4.24 6.16 17.33"}, "notes_on_the_results": {"doubts": ["By the path's end, Si49–P80 formed, and Si41–Si49 parted too. The equation doesn't show that, and the energies include it."]}, "run_times": ["search for the step's paths with the learned potential PET-MAD and D3(BJ) (85 atoms): 2,433 s on 16 vCPUs (AMD EPYC).", "starts for a second search with the learned potential PET-MAD and D3(BJ) (85 atoms): 372 s on 8 vCPUs (AMD EPYC).", "searches for saddles and their ends with a learned potential, and not DFT (85 atoms): 55 s on one shared H100.", "single points on a second search's paths with the learned potential PET-MAD and D3(BJ) (85 atoms): 145 s on 4 vCPUs (AMD EPYC).", "search for the lowest product with the learned potential PET-MAD and D3(BJ) (85 atoms): 143 s on 16 vCPUs (AMD EPYC).", "first guesses at the step's saddles with the learned potential PET-MAD and D3(BJ) (85 atoms): 273 s on 16 vCPUs (Intel Xeon).", "relaxations with a learned potential, and not DFT (80 atoms): 6 s on one shared H100.", "checks of the proposed structures with the learned potential PET-MAD and D3(BJ) (85 atoms): 35 s on 8 vCPUs (Intel Xeon).", "single points of a molecule or a capped cluster in HSE06-D3(BJ), ωB97M-V, r²SCAN+rVV10, in a triple-zeta basis, in PySCF, 3 runs (5 to 24 atoms): 47 to 602 s each on 8 vCPUs (AMD EPYC).", "single points of a molecule or a capped cluster in HSE06-D3(BJ), ωB97M-V, r²SCAN+rVV10, in a triple-zeta basis, in PySCF, 4 runs (25 to 30 atoms): 198 to 1,518 s each on 16 vCPUs (AMD EPYC)."]}